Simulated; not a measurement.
{"formula": "CaPaF6", "space_group": "Fm-3m", "property": "refractive index and optical absorption", "method": {"name": "r²SCAN by independent particles, moved to HSE06's gap, without excitons, local fields, phonons or spin–orbit coupling", "program": "dft", "known_error": "We have no test on magnets, and in our tests on 54 other crystals with direct gaps over 1.2 eV, it missed the refractive index measured below the gap by 3% on average."}, "notes": ["In a magnet one shift for all transitions is crude, and those within an ion's own shell, which colour many such crystals, are missing. With Pa, spin–orbit coupling could lower the edge by anything from almost nothing to about 1.2 eV, and no value from this spectrum is corrected for that. If p, d or f levels of Pa form a band edge, spin–orbit coupling mixes them, which can brighten a weak or forbidden transition, though not one that parity forbids. r²SCAN misplaces the f levels of Pa, so the transitions from or to them are unreliable.", "Spin–orbit coupling, which is left out, splits a partly filled f shell, and may change the gap and this spectrum markedly.", "The onsets share the error of HSE06's gap. We have no test on such magnets, and in our tests on four magnetic dioxides of actinides HSE06 missed the measured gap by 0.3 eV on average.", "The remaining notes are on the crystal's structure and ground state.", "Few compounds of Pa have been made, so a missing competing phase is likelier than usual.", "A partly filled 5f shell has several states in r²SCAN, and a calculation can end in one that is up to 0.1 eV per atom above the lowest, with another gap and another ranking of the magnetic orders.", "r²SCAN puts the filled 5f levels of protactinium too high and the empty ones too low, so the real gap may be much wider than r²SCAN's, as it was by 1.5 to 2 eV in our tests of three dioxides.", "With spin–orbit coupling a gap in r²SCAN is usually too narrow, so it needn't be nearer the real one than the gap without.", "r²SCAN can choose the wrong magnetic order, or give one to a crystal that really has none."], "caution": "The crystal's structure or ground state is in some doubt; see the notes after the results.", "structure": {"cell": {"a": 8.911}, "sites": [["Ca", "4a", 0, 0, 0], ["Pa", "4b", 0.5, 0.5, 0.5], ["F", "24e", 0.2529, 0, 0]], "relaxed_in": "r²SCAN", "starting_structure": "a calculated one from the Open Quantum Materials Database"}, "values": {"refractive_index_at_long_wavelengths": 1.38, "electronic_permittivity": 1.89, "refractive_index_at_589_nm": 1.38, "abbe_number": 69, "onset_of_direct_absorption_at_1_per_μm_eV": 5.46, "onset_above_band_gap_eV": 1.92, "onset_of_direct_absorption_at_10_per_μm_eV": 5.61, "direct_absorption_at_589_nm_per_μm": 0, "efficiency_of_an_ideal_solar_cell_0.5_μm_thick_by_direct_absorption_percent": 0.0}, "ground_state": {"method": "r²SCAN", "program": "dft", "energy_above_hull_meV_per_atom": 46, "magnetic_order": "ferromagnetic", "kind_of_order_is_decided_in_this_method": false}, "notes_on_the_results": {"notes": ["Every transition is moved up by 1.67 eV, which makes the least direct gap 3.56 eV, as in HSE06. That is also its band gap, to within 0.02 eV.", "The transition across r²SCAN's least direct gap, at L, is forbidden or nearly so: its Kane energy 2|p|²/m is under 0.01 eV. No transition at that point up to 3.0 eV higher has a mean Kane energy of 1 eV.", "Direct absorption that is under 1 per μm, but can still matter in a thick piece, begins at the least direct gap of 3.56 eV.", "Up to 11 eV, the mean ε₂, smoothed by 0.1 eV, has peaks of 0.53 at 5.8 eV, 1.3 at 9.6 eV and 1.4 at 10.9 eV.", "The remaining notes are on the crystal's structure and ground state.", "The ground state's moments on protactinium are the spins alone, without the orbital moments that spin–orbit coupling brings. The real moments on protactinium, and their order, may be quite different, or they may vanish.", "The magnetic order is undecided, since the lowest states are too close to rank with confidence."]}, "run_times": {"this_property": ["HSE06 single point with band energies, 2 runs (8 atoms, 4×4×4 k-mesh, bands at 1 k-point, spin-polarised): 22 to 36 s each on 16 vCPUs (Intel Xeon 6975P-C).", "PBEsol+U single point, 2 runs (8 atoms, 16 k-points, spin-polarised): 5 s each on 4 vCPUs (Intel Xeon).", "PBEsol+U search for the lowest filling of the orbitals (8 atoms, 16 k-points, spin-polarised, light settings): 4 s on 4 vCPUs (Intel Xeon 6975P-C).", "r²SCAN single point with independent-particle optics, 2 runs (8 atoms, 6×6×6 k-mesh, spin-polarised): 25 s (1 k-point for the optics, 31 empty bands) and 2.1 min (51 empty bands, k·p interpolation between the k-points) on 4 vCPUs (Intel Xeon).", "Together these used 26 vCPU-minutes."]}}